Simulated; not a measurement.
{"formula": "Sr5Ga6O14", "space_group": "P2_1/c", "property": "lattice thermal conductivity", "of": {"temperature_K": 300}, "method": {"name": "the phonons' Boltzmann equation with three-phonon, four-phonon and isotope scattering, and wave-like tunnelling between branches, on forces from r²SCAN", "program": "The DFT code, phono3py 4.13 and FourPhonon 1.3, with our own scripts for the force constants", "known_error": "In our test of r²SCAN near 300 K on 44 crystals that are bonded in three dimensions, it lay typically 13% above single crystals' measured values and 50% above polycrystals', and one in ten was off by a factor of 2."}, "notes": ["The conductivity is a mean over directions, for the perfect lattice as it is at 0 K, whether or not that survives to this temperature.", "The force constants were fitted to the forces in 70 randomly displaced supercells, with Born charges found by perturbation theory with r²SCAN.", "The strongest bonds set the cubic forces' share, which says little of a loosely held atom.", "The carriers' medians are weighted by the heat that each mode carries, and that of the free path needn't be the product of the other two. These medians follow whichever modes still carry the heat, so more scattering can raise them.", "Branches are counted from the lowest at each wavevector.", "The phonons' mesh has 75 wavevectors, and a listed mode's share of the heat is that of all its equivalent wavevectors together. The modes nearest Γ also stand for the longer waves that the mesh misses, so their shares, and those of the lowest frequencies, depend on the mesh.", "Tunnelling between branches is in the conductivity, and is left out of the shares of the heat and of the medians.", "The grains' walls are taken to scatter every phonon. The values by axis within one grain have the bulk crystal's tunnelling.", "An element's sites are numbered in the order in which the structure lists them.", "Wavevectors q are in the reciprocal axes of the conventional cell.", "The remaining notes are on the crystal's structure and ground state.", "The measured crystal that matches it was made under high pressure, and may be only metastable at normal pressure.", "The gap in r²SCAN is typically 20 to 30% too narrow, by our tests."], "structure": {"cell": {"a": 8.156, "b": 8.191, "c": 10.894, "beta": 92.33}, "sites": [["Sr", "2a", 0, 0, 0], ["Sr", "4e", 0.1593, 0.09, 0.469], ["Sr", "4e", 0.4083, 0.7477, 0.0026], ["Ga", "4e", 0.1043, 0.7287, 0.7394], ["Ga", "4e", 0.2688, 0.0862, 0.753], ["Ga", "4e", 0.3867, 0.0598, 0.2122], ["O", "4e", 0.1015, 0.1816, 0.8377], ["O", "4e", 0.1058, 0.7208, 0.9056], ["O", "4e", 0.1633, 0.5774, 0.1618], ["O", "4e", 0.228, 0.5819, 0.6515], ["O", "4e", 0.3369, 0.2381, 0.6387], ["O", "4e", 0.4133, 0.0586, 0.3771], ["O", "4e", 0.4243, 0.0104, 0.8654]], "relaxed_in": "r²SCAN", "starting_structure": "a measured one from the Crystallography Open Database"}, "values": {"conductivity_W_per_m_K": 1.4, "conductivity_by_axis_W_per_m_K": {"a": 1.6, "b": 1.6, "c": 1.1}, "principal_conductivities_W_per_m_K": [1.1, 1.6, 1.7], "isotopically_pure_conductivity_W_per_m_K": 1.5, "conductivity_in_100_nm_grains_W_per_m_K": 1.3, "conductivity_by_axis_within_one_100_nm_grain_W_per_m_K": {"a": 1.4, "b": 1.4, "c": 1.0}, "frequency_below_which_heat_is_carried_in_100_nm_grains_cm-1": {"50%": 60, "90%": 291}, "percent_of_heat_by_the_lowest_three_branches_in_100_nm_grains": 45, "lattice_thermal_diffusivity_mm2_per_s": 0.64, "isochoric_heat_capacity_MJ_per_m3_K": 2.25, "heat_carriers": {"median_free_path_nm": 10, "median_speed_km_per_s": 2.3, "median_lifetime_ps": 4.6, "percent_of_heat_capacity_that_carries_half_the_heat": 0.52}, "frequency_below_which_heat_is_carried_cm-1": {"50%": 46, "90%": 242}, "percent_of_heat_by_frequency_cm-1": {"0 to 50": 51, "50 to 100": 23, "100 to 150": 8, "150 to 200": 4, "200 to 250": 3, "250 to 300": 2, "300 to 350": 2, "350 to 400": 2, "over 400": 4}, "percent_of_heat_by_branch": {"1": 13, "2": 25, "3": 14, "4": 1, "5": 7, "6": 1, "7 to 150": 37}, "modes_that_carry_the_most_heat": [{"branch": 2, "at": "q = (0, 1/5, 0)", "equivalent_wavevectors": 2, "frequency_cm-1": 26, "speed_km_per_s": 3.0, "lifetime_ps": 30, "percent_of_heat": 7.4}, {"branch": 2, "at": "q = (1/5, 0, 0)", "equivalent_wavevectors": 2, "frequency_cm-1": 26, "speed_km_per_s": 3.0, "lifetime_ps": 28, "percent_of_heat": 7.0}, {"branch": 3, "at": "q = (1/5, 0, 0)", "equivalent_wavevectors": 2, "frequency_cm-1": 43, "speed_km_per_s": 4.7, "lifetime_ps": 9.5, "percent_of_heat": 5.9}, {"branch": 5, "at": "q = (0, 0, 1/3)", "equivalent_wavevectors": 2, "frequency_cm-1": 60, "speed_km_per_s": 4.5, "lifetime_ps": 6.8, "percent_of_heat": 5.5}, {"branch": 3, "at": "q = (0, 1/5, 0)", "equivalent_wavevectors": 2, "frequency_cm-1": 46, "speed_km_per_s": 5.1, "lifetime_ps": 7.5, "percent_of_heat": 5.4}, {"branch": 2, "at": "q = (1/5, 0, −1/3)", "equivalent_wavevectors": 2, "frequency_cm-1": 39, "speed_km_per_s": 2.8, "lifetime_ps": 12, "percent_of_heat": 2.8}, {"branch": 1, "at": "q = (1/5, 0, 0)", "equivalent_wavevectors": 2, "frequency_cm-1": 16, "speed_km_per_s": 2.6, "lifetime_ps": 12, "percent_of_heat": 2.4}, {"branch": 2, "at": "q = (1/5, 1/5, 0)", "equivalent_wavevectors": 4, "frequency_cm-1": 31, "speed_km_per_s": 2.3, "lifetime_ps": 8.7, "percent_of_heat": 2.4}], "heat_capacity_weighted_anharmonic_linewidth_percent_of_frequency": 3.3, "cubic_forces_at_classical_thermal_displacements_percent_of_harmonic": 17, "four_phonon_percent_of_heat_carrying_phonons_scattering": 13, "tunnelling_percent_of_conductivity": 39}, "ground_state": {"method": "r²SCAN", "program": "dft", "energy_above_hull_meV_per_atom": 4, "magnetic_order": "none"}, "notes_on_the_results": {"notes": ["The direction of the lowest principal value lies 15° from c.", "The conductivity would be 10% higher without four-phonon scattering, and unchanged in the relaxation-time approximation.", "Our own correction for the longest sound waves, which phono3py's mesh samples poorly, gives 12% of the conductivity.", "Tunnelling isn't calculated again for the mean values without four-phonon scattering, with one isotope of each element and in grains, but is held at 0.56 W/(m K).", "By the fitted force constants, the lowest optical mode at Γ is 48 cm⁻¹, with 45% of its kinetic energy on Ga (17% on Ga2 and 14% on Ga3), 29% on Sr (21% on Sr2) and 26% on O (11% on O3); and the lowest mode of the waves that double the cell, at q = (0, 0, 1/2), is 27 cm⁻¹, moving the atoms mostly along a, with 41% of its kinetic energy on Ga (15% on Ga2 and 13% on Ga3), 37% on Sr (17% on Sr2 and 13% on Sr3) and 23% on O. Under 40 cm⁻¹ the fit can be off by tens of cm⁻¹, and can hide a weak instability.", "A separate calculation of its harmonic spectrum, by frozen waves, found no imaginary mode at its own wavevectors."]}, "run_times": {"this_property": ["Drawing of randomly displaced supercells: 7 s on 4 vCPUs (AMD EPYC).", "r²SCAN single point, 74 runs: from 16 s (150 atoms, 2 k-points) to 1.9 min (250 atoms, 3 k-points) on 16 vCPUs (AMD EPYC), summing to 57 min.", "r²SCAN DFPT permittivity and Born charges with their ground state (50 atoms, 18 k-points, further k-points of its own for the field's response): 71 s on 16 vCPUs (AMD EPYC).", "phono3py and FourPhonon, phonon Boltzmann transport with three-phonon scattering and randomly sampled four-phonon processes, after a fit of force constants to given forces (50 atoms, 75 three-phonon q-points): 20 min on 16 vCPUs (AMD EPYC).", "Together these used 21 vCPU-hours."]}}